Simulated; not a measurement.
{"formula": "Mg2Ir3Ge2", "space_group": "R-3m", "property": "orbital make-up of the electronic states", "method": {"name": "r²SCAN, with Löwdin's projections of the states", "program": "our DFT code", "known_error": "In our tests on 61 crystals, our DFT code and VASP agreed within 0.05 eV on a centre and 1 point on a share nine times in ten, but another choice of orbitals often changes a share by 10 to 60% of itself, and typically moves a centre by 0.1 eV, or by 0.3 for an early metal's d and 0.7 for a metal's p."}, "notes": ["Our DFT code projects the states on free atoms' orbitals, made orthogonal by Löwdin's method, and our own script averages over energy, so counts and shares are approximate.", "A shell's centre is the mean energy of the middle 80% of its filled states, over all its element's atoms, and its marks are the means around their 10% and 90% points. Its count includes its share of the bonds, so a formally empty shell has one too.", "Energies are from the Fermi level, and states are counted down to −12 eV, or −17 for Ge 4s and Ge 4p. A shell may have gaps between its marks, so its centre is a mean and needn't be a level. Weight in a distant band can pull a mark far out, and the centre too.", "Densities of states are of both spins, and are converged to about 5%, except beside narrow peaks and in dips. Those at the Fermi level are averaged over about 0.1 eV, so beside a steep edge they take in its tail.", "The rest of the states lies in shells that aren't named, such as most elements' outer s, or in no orbital, as between the atoms. Most metals' empty p shells aren't projected on, so their neighbours' counts and shares take in part of that weight.", "These states are calculated without spin–orbit coupling, which would split Ir 5d."], "values": {"filled_shells": {"Ir 5d": {"electrons_per_atom": 8.3, "centre_eV": -2.88, "lower_mark_eV": -5.5, "upper_mark_eV": -0.9}, "Ge 4s": {"electrons_per_atom": 1.5, "centre_eV": -9.68, "lower_mark_eV": -11.4, "upper_mark_eV": -3.9}, "Ge 4p": {"electrons_per_atom": 3.0, "centre_eV": -4.42, "lower_mark_eV": -7.1, "upper_mark_eV": -1.0}}, "states_at_the_fermi_level_per_eV_per_atom": 0.44, "mean_states_per_eV_per_atom_in_ranges_from_the_fermi_level": {"−1.5 to 0 eV": 0.73, "−0.3 to 0 eV": 0.39, "0 to 0.3 eV": 0.33, "0 to 1.5 eV": 0.22}, "shares_at_the_fermi_level_percent": {"Ir 5d": 50, "Ge 4p": 23, "Ge 4s": 3, "the rest": 24}, "states_at_the_fermi_level_per_eV_per_atom_of_its_element": {"Ir 5d": 0.52, "Ge 4s": 0.046, "Ge 4p": 0.36}}, "structure": {"cell": {"a": 4.284, "c": 20.906}, "sites": [["Mg", "6c", 0, 0, 0.1309], ["Ir", "3a", 0, 0, 0], ["Ir", "6c", 0, 0, 0.2644], ["Ge", "6c", 0, 0, 0.391]], "relaxed_in": "r²SCAN", "starting_structure": "a calculated one from the Alexandria database"}, "ground_state": {"method": "r²SCAN", "program": "our DFT code", "energy_above_hull_meV_per_atom": 56, "magnetic_order": "none"}, "notes_on_the_results": {"notes": ["Within 1.5 eV of the Fermi level the density of states, per eV and atom and averaged over about 0.1 eV, is highest (1.13) at −1.15 eV. It stays above half of that from −2.98 to −0.63 eV, which reaches beyond those 1.5 eV. Within 1.5 eV of the Fermi level it is lowest (0.16) at +1.10 eV."]}, "run_times": {"this_property": ["Our DFT code, r²SCAN single point with density of states (7 atoms, 10×10×10 k-mesh, 18×18×18 k-mesh for the density of states): 23 s on 16 vCPUs (AMD EPYC)."]}}